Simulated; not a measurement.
{"formula": "La8CuSi2", "space_group": "C2/m", "property": "plasma frequency and Fermi velocity", "method": {"name": "r²SCAN", "program": "The DFT code and BoltzTraP2 26.3.1", "known_error": "In our tests on 28 metals, its plasma frequencies missed the measured ones by 13% in the median and were mostly too high, most of all in the magnets Fe and FeSn, at 1.7 and 2.6 times the measured."}, "notes": ["BoltzTraP2 interpolated the bands from 3630 irreducible k-points. The sums over the Fermi surface are at 300 K, without spin–orbit coupling. The plasma frequency is Drude's, unscreened. All electrons are taken to have one mean free path λ, which isn't calculated. Correlations that make electrons heavier are left out."], "values": {"plasma_frequency_eV": 2.12, "rms_fermi_velocity_1e5_m_per_s": 2.3, "resistivity_times_mean_free_path_1e-16_ohm_m2": 27.3, "lowest_plasma_frequency_eV": 1.63, "highest_plasma_frequency_eV": 2.53, "resistivity_times_mean_free_path_along_best_axis_1e-16_ohm_m2": 19.7, "resistivity_times_mean_free_path_along_worst_axis_1e-16_ohm_m2": 41.6}, "structure": {"cell": {"a": 19.741, "b": 4.994, "c": 6.94, "beta": 105.51}, "sites": [["La", "4i", 0.093, 0, 0.4651], ["La", "4i", 0.1599, 0, 0.9867], ["La", "4i", 0.2815, 0, 0.6912], ["La", "4i", 0.4772, 0, 0.1958], ["Cu", "2a", 0, 0, 0], ["Si", "4i", 0.3222, 0, 0.2734]], "relaxed_in": "r²SCAN", "starting_structure": "a calculated one from the Alexandria database"}, "ground_state": {"method": "r²SCAN", "program": "dft", "energy_above_hull_meV_per_atom": 45, "magnetic_order": "none"}, "notes_on_the_results": {"notes": ["The plasma frequency is 2.53 eV along b, 2.09 at 7° from c and 1.63 at 7° from the normal to the bc plane, with a root mean square of 2.12. On their own k-mesh, these sums have 0.97 states per eV and atom at the Fermi level.", "The resistivity times λ is 19.7 × 10⁻¹⁶ Ω m² along b, 28.7 at 5° from the normal to the ab plane and 41.6 at 5° from a, with a harmonic mean of 27.3."]}, "run_times": {"this_property": ["r²SCAN single point with band energies, 11 runs (11 atoms, 144 k-points): from 14 s (bands at 69 k-points) to 1.7 min (bands at 1,210 k-points) on 16 vCPUs (AMD EPYC), summing to 7.8 min.", "BoltzTraP2, band interpolation and Boltzmann transport, 4 runs (11 atoms): from 2 s (8 bands, 69 irreducible k-points) to 8 s (10 bands, 1,332 irreducible k-points) on 4 vCPUs (AMD EPYC), summing to 15 s.", "BoltzTraP2, band interpolation and Boltzmann transport (11 atoms, 10 bands, 3,630 irreducible k-points): 33 s on 32 vCPUs (AMD EPYC).", "Together these used 2.4 vCPU-hours."]}}